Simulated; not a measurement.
{"formula": "Fe3Se4", "space_group": "C2/m", "property": "magnetic ground state among collinear orders", "method": {"name": "r²SCAN+rVV10", "program": "dft", "known_error": "On metals of V to Ni other than oxides and halides in our tests, it told rightly whether a magnet has a net moment or is an antiferromagnet in 82 of 96, made strong magnets' net moments 14% too large on average, and gave moments to 13 of 22 that have no magnetic order. Its competing phases and elements may have used any of our builds. Put on one zero, their energies agreed within 0.13 meV per atom in nine of ten, but about one magnetic run in fifty ended in another state."}, "notes": ["The moments are spins alone, and a site's is that within a sphere whose radius is about 0.4 of its atom's shortest bond.", "A label such as Fe1 counts that element's sites, in the structure's order.", "A real form can lie above another if it is made at high pressure or temperature. DFT can also misrank two forms, as r²SCAN puts rutile above anatase, and hcp Co above bcc.", "Plain r²SCAN's moments in the antiferromagnetic metals that we tested were about right where the measured ones are large, but 1 to 2 μB too high where those are about 2 μB or less. Plain r²SCAN also gives moments, small or large, to many metals that have no magnetic order."], "caution": "Some of these results are doubtful; see the notes after them.", "structure": {"cell": {"a": 13.027, "b": 3.606, "c": 6.508, "beta": 120.15}, "sites": [["Fe", "2a", 0, 0, 0], ["Fe", "4i", 0.245, 0, 0.287], ["Se", "4i", 0.1157, 0, 0.4573], ["Se", "4i", 0.3679, 0, 0.0361]], "relaxed_in": "r²SCAN+rVV10", "starting_structure": "a measured one from the Crystallography Open Database"}, "values": {"magnetic_order": "antiferromagnetic", "kind_of_order_is_decided_in_this_method": true, "net_moment_μB_per_formula_unit": 0.0, "site_moments_μB": {"Fe1": [3.4, -3.4], "Fe2": [3.42, -3.42], "Se2": [0.15, -0.15]}, "list_of_orders_from_another_structure_or_filling": [{"order": "the ground state's order (spins opposed in none of the Fe1–Fe2 pairs at 2.77 Å, all of the Fe2–Fe2 pairs at 3.25 Å, all at 4.21 Å and all of the Fe1–Fe2 pairs at 4.90 Å)", "energy_meV_per_magnetic_atom": -255}, {"order": "spins opposed in none of the Fe1–Fe2 pairs at 2.77 Å, half of the Fe2–Fe2 pairs at 3.25 Å, half at 4.21 Å and half of the Fe1–Fe2 pairs at 4.90 Å", "energy_meV_per_magnetic_atom": -213}, {"order": "spins opposed in half of the Fe1–Fe2 pairs at 2.77 Å, all of the Fe2–Fe2 pairs at 3.25 Å, all at 4.21 Å and half of the Fe1–Fe2 pairs at 4.90 Å", "energy_meV_per_magnetic_atom": -187}, {"order": "spins opposed in all of the Fe1–Fe2 pairs at 2.77 Å, none of the Fe2–Fe2 pairs at 3.25 Å, none at 4.21 Å and all of the Fe1–Fe2 pairs at 4.90 Å", "energy_meV_per_magnetic_atom": -171}, {"order": "parallel spins", "energy_meV_per_magnetic_atom": 0}]}, "measured": ["The measured magnetic order is ferrimagnetic, at 4.2 K, by neutron diffraction (quoted by Saucedo et al., The Journal of Physical Chemistry C, 2021).", "The measured ordered moment of its Fe atoms is 2.89 μB, on one of the two iron sites, at 4.2 K, by neutron diffraction (quoted by Saucedo et al., The Journal of Physical Chemistry C, 2021).", "A real order can be non-collinear, or repeat over a longer distance than any of the few arrangements that are calculated.", "An ordered moment that is measured by neutrons includes the orbital part, and in an antiferromagnet is lowered by zero-point fluctuations of the spins, while a calculated one is the spin within a sphere.", "Measured: saturation moment per atom 0.1286 μB (powder, experimental value quoted from Lambert-Andron 1969).", "Measured: saturation moment per atom 0.1671 μB (powder, experimental value quoted from Tewari 2020).", "Measured: saturation moment per atom 0.0986 μB (ordered NiAs type)."], "ground_state": {"method": "r²SCAN+rVV10", "program": "dft", "energy_above_hull_meV_per_atom": 57}, "notes_on_the_results": {"notes": ["By their coarse meshes of k-points, the list's energies can be several meV off.", "The runs in the list of orders had another structure, spin state or filling of the orbitals than the ground state, so their energies don't measure the coupling of its spins.", "Its volume ends 7% larger than in the measured structure from which it began, which is beyond the usual error.", "Another structure of this formula, one built by analogy with a form of Co₃Se₄, in space group Fd-3m, lies 20 meV per atom below the crystal.", "Spins are parallel out to 2.77 Å, and opposed in all of the Fe2–Fe2 pairs at 3.25 Å and in none of the Fe1–Fe1 pairs at 3.61 Å. The spins form alternating (1 0 −1) layers, 3.3 Å apart.", "This is the lowest state found from 29 collinear starts. The list's distances and energies, per Fe, are from rougher runs with fewer k-points, on one structure close to the final one. With the two compared states relaxed and with the full k-points, this state lies 169 meV per Fe below parallel spins. The list leaves out further states, from −173 up.", "Parallel spins gain 29 meV per Fe when they are relaxed from the opposed order's symmetrised structure and larger moments. That shifts atoms by up to 0.40 Å, and the gain includes any tilts or other moves that come with it. The comparison of the orders is with that state.", "The ground state's bands, in r²SCAN+rVV10, touch or overlap only slightly, and that functional can close a real gap."]}}